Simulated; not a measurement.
{"formula": "LiTlNpI6", "space_group": "P-31c", "property": "electric field gradients and quadrupole couplings", "method": {"name": "r²SCAN+U (U = 1 eV on Np)", "program": "dft", "known_error": "In our tests on 74 crystals, none a known magnet or with a U, 83 quadrupole couplings lay typically 10% from the measured ones, but small ones can be far off, and in four salts with nearly degenerate d orbitals Fe's Mössbauer splittings were mostly 1.6 to 3 times too large."}, "notes": ["The gradients are for atoms at rest. Vzz is the tensor's principal value of largest size. A coupling is the size of eQVzz/h, for the isotope's tabulated quadrupole moment Q (Stone, IAEA, INDC(NDS)-0833, 2021).", "Spin–orbit coupling is left out, which can move the gradients at and beside Tl, Np and I. In our tests it moved some heavy elements' by next to nothing, and Bi's in Bi₂Se₃ by over half.", "We haven't compared a gradient at Tl with measurement, so the known error doesn't cover it.", "The gradients are those of the magnetic state, whose order, uneven filling of the orbitals or slight distortion can give a site a gradient or an asymmetry that the structure's symmetry forbids. Where it makes a site's atoms differ, the largest is given. An NQR line leaves out the hyperfine field of that order, which would split it.", "The remaining notes are on the crystal's structure and ground state.", "The ground state's moments on neptunium are the spins alone, without the orbital moments that spin–orbit coupling brings. The real moments on neptunium, and their order, may be quite different, or they may vanish.", "r²SCAN+U can choose the wrong magnetic order, or give one to a crystal that really has none."], "caution": "The crystal's structure or ground state is in some doubt; see the notes after the results.", "values": {"sites": {"Li": {"Vzz_1e21_V_per_m2": 0.0}, "Tl": {"Vzz_1e21_V_per_m2": -2.01, "asymmetry": 0.0}, "Np": {"Vzz_1e21_V_per_m2": null}, "I": {"Vzz_1e21_V_per_m2": 17.1, "asymmetry": 0.79, "Vzz_axis": "towards a neighbouring Np", "isotope": "127I", "quadrupole_coupling_size_MHz": 285, "highest_NQR_line_MHz": 78.0}}}, "structure": {"cell": {"a": 7.733, "c": 15.157}, "sites": [["Li", "2c", "1/3", "2/3", 0.25], ["Tl", "2b", 0, 0, 0], ["Np", "2d", "2/3", "1/3", 0.25], ["I", "12i", 0.0013, 0.3628, 0.6358]], "relaxed_in": "r²SCAN+U (U = 1 eV on Np)", "starting_structure": "a calculated one from the Alexandria database"}, "ground_state": {"method": "r²SCAN+U", "program": "dft", "energy_above_hull_meV_per_atom": 33, "magnetic_order": "ferromagnetic", "kind_of_order_is_decided_in_this_method": false}, "notes_on_the_results": {"notes": ["In 10²¹ V/m², Vzz comes out as −0.09 (asymmetry 0.00) at Np. That isn't given as a value, since the f shell may be partly filled, and this calculation can't be relied on for which of its orbitals are filled.", "By Löwdin's projections, I's p orbital along the axis of Vzz holds 1.64 electrons, and the two across it 1.82 each on average. These counts move charge from anions to cations, so they compare only between sites with like neighbours, and to about 0.03 electron. In our tests an imbalance of under 0.2 electron followed the gradient poorly.", "At Li, Vzz is under 0.005 in size, and is counted as zero.", "The remaining notes are on the crystal's structure and ground state.", "The competing phase LiI in space group P6_3mc has its ions in tetrahedra, and isn't the usual form, which is rock salt.", "The magnetic order is undecided, since the lowest states are too close to rank with confidence. The spins lie 7.7 Å or more apart and hardly couple, so they would be paramagnetic at all but the lowest temperatures.", "The gap depends on the order: in r²SCAN+U and on the same k-points, another state, with opposed spins and no net moment, has a gap that is 0.06 eV wider.", "The electrons with a U may settle in several states, and this is the lowest that a search found in this cell."]}, "run_times": {"this_property": ["r²SCAN+U single point with electric field gradients (18 atoms, 75 k-points, spin-polarised): 2.3 min on 16 vCPUs (Intel Xeon).", "r²SCAN+U single point (18 atoms, 75 k-points, spin-polarised): 2.8 min on 16 vCPUs (Intel Xeon).", "Together these used 81 vCPU-minutes."]}}